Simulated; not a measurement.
{"formula": "Ba4NpPu3O12", "space_group": "R-3", "property": "orbital make-up of the electronic states", "method": {"name": "r²SCAN+U (U = 1 eV on Np and 1 eV on Pu), with Löwdin's projections of the states", "program": "dft", "known_error": "We haven't tested it with a U on an f shell, and without a U another choice of orbitals often changes a share by 10 to 60% of itself, and typically moves a centre by 0.1 eV, or by 0.3 for an early metal's d and 0.7 for a metal's p."}, "notes": ["The DFT code projects the states on free atoms' orbitals, made orthogonal by Löwdin's method, and our own script averages over energy, so counts and shares are approximate.", "A shell's centre is the mean energy of the middle 80% of its filled states, over all its element's atoms, and its marks are the means around their 10% and 90% points. Its count includes its share of the bonds, so a formally empty shell has one too.", "What a shell has below the lowest energy that is counted, as in the 2s bands of N, O and F, is left out, so its count can be short.", "Energies are from the valence-band top, and states are counted down to −12 eV, or −17 for Ba 5p. A shell may have gaps between its marks, so its centre is a mean and needn't be a level. Weight in a distant band can pull a mark far out, and the centre too.", "The U lowers the filled states of the shell that it acts on and raises the empty ones, so these figures depend on its size.", "In reality the 5f states of Np and Pu are much changed by spin–orbit coupling and by correlation, which are left out, so their figures are only a rough guide.", "The shares of the highest filled and the lowest empty state are means over any states that are degenerate with them. Those within 0.3 eV can differ, since a flatter band nearby can outweigh that state.", "The rest of the states lies in shells that aren't named, such as most elements' outer s, or in no orbital, as between the atoms. Most metals' empty p shells aren't projected on, so their neighbours' counts and shares take in part of that weight.", "The empty d shell of Ba is projected on for the shares, and not for the counts.", "The d shells of Ba, Np and Pu are wide enough to take in part of the neighbours' states, so their weight in the filled states can be too high.", "These states are calculated without spin–orbit coupling, which would split Ba 5p.", "The remaining notes are on the crystal's structure and ground state.", "The ground state's moments on neptunium and plutonium are the spins alone, without the orbital moments that spin–orbit coupling brings. The real moments on neptunium and plutonium, and their order, may be quite different, or they may vanish.", "With spin–orbit coupling a gap in r²SCAN+U is usually too narrow, so it needn't be nearer the real one than the gap without.", "r²SCAN+U can choose the wrong magnetic order, or give one to a crystal that really has none."], "caution": "The crystal's structure or ground state is in some doubt; see the notes after the results.", "values": {"filled_shells": {"Ba 5p": {"electrons_per_atom": 5.9, "centre_eV": -12.47, "lower_mark_eV": -12.9, "upper_mark_eV": -11.8}, "Np 6d": {"electrons_per_atom": 1.5, "centre_eV": -3.82, "lower_mark_eV": -4.6, "upper_mark_eV": -2.6}, "Np 5f": {"electrons_per_atom": 3.8, "centre_eV": -0.78, "lower_mark_eV": -3.2, "upper_mark_eV": 0.0}, "Pu 6d": {"electrons_per_atom": 1.5, "centre_eV": -3.8, "lower_mark_eV": -4.6, "upper_mark_eV": -2.7}, "Pu 5f": {"electrons_per_atom": 4.8, "centre_eV": -1.56, "lower_mark_eV": -3.5, "upper_mark_eV": -0.4}, "O 2p": {"electrons_per_atom": 4.9, "centre_eV": -3.04, "lower_mark_eV": -4.3, "upper_mark_eV": -1.8}}, "shares_within_0.3_eV_of_the_valence_band_top_percent": {"Np 5f": 60, "Pu 5f": 21, "O 2p": 16, "Ba 5d": 1, "Pu 6d": 1, "the rest": 1}, "shares_within_0.3_eV_of_the_conduction_band_bottom_percent": {"Pu 5f": 90, "O 2p": 5, "Ba 5d": 2, "Np 5f": 1, "the rest": 2}, "shares_of_the_highest_filled_state_percent": {"Np 5f": 81, "O 2p": 15, "Pu 5f": 2, "the rest": 1}, "shares_of_the_lowest_empty_state_percent": {"Pu 5f": 90, "Ba 5d": 5, "O 2p": 3, "Np 5f": 1, "the rest": 1}, "other_spins_edge_below_the_valence_band_top_eV": 0.13, "other_spins_edge_above_the_conduction_band_bottom_eV": 1.01, "top_and_bottom_have_opposite_spins": true}, "structure": {"cell": {"a": 12.466, "c": 7.619}, "sites": [["Ba", "3a", 0, 0, 0], ["Ba", "9e", 0.5, 0, 0], ["Np", "3b", 0, 0, 0.5], ["Pu", "9d", 0.5, 0, 0.5], ["O", "18f", 0.0185, 0.2588, 0.037], ["O", "18f", 0.0522, 0.1649, 0.6708]], "relaxed_in": "r²SCAN+U (U = 1 eV on Np and 1 eV on Pu)", "starting_structure": "a calculated one from the Alexandria database"}, "ground_state": {"method": "r²SCAN+U", "program": "dft", "energy_above_hull_meV_per_atom": 17, "magnetic_order": "ferrimagnetic"}, "notes_on_the_results": {"notes": ["The highest energy at which Ba 5p holds most of the states is −12.15 eV, and the next band begins 7.35 eV above that.", "The remaining notes are on the crystal's structure and ground state.", "The crystal's relaxation began in space group Im-3m with 20 atoms in the primitive cell, and didn't keep that symmetry.", "The electrons with a U may settle in several states, and this is the lowest that a search found in this cell. An order of f orbitals can distort a crystal far more here than it really does."]}, "run_times": {"this_property": ["r²SCAN+U single point with density of states, 2 runs (20 atoms, 4×4×4 k-mesh, 9×9×9 k-mesh for the density of states, spin-polarised): 2.6 to 3.1 min each on 16 vCPUs (Intel Xeon).", "Of these, the runs added for the analysis of the shells (methods run: r²SCAN+U) used 42 vCPU-minutes.", "Of these, the runs added for the analysis of the band edges (methods run: r²SCAN+U) used 50 vCPU-minutes.", "A calculation may also rest on runs that weren't added for it."]}}